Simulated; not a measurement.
{"formula": "Ge3Sb2O9", "space_group": "P6_3/m", "property": "Mössbauer parameters", "of": {"nucleus": "121Sb"}, "method": {"name": "r²SCAN+rVV10", "program": "dft", "known_error": "In our tests its isomer shifts missed 16 measured ones by 0.5 mm/s on average, and its quadrupole couplings missed 83 measured ones of various elements, three of them Sb's, by 10% in the median."}, "notes": ["The parameters are for atoms at rest. Velocities are for the γ ray of 37.13 keV. The coupling is eQVzz, for the ground level's tabulated quadrupole moment Q of −543 mb (Stone, IAEA, INDC(NDS)-0833, 2021).", "The isomer shift is against InSb, from the density at the nucleus by a straight line that is fitted to the measured shifts of 16 sites. In our tests that line put InSb itself at +0.47 mm/s, and not at zero. How well it ranks similar crystals hasn't been tested.", "Spin–orbit coupling is left out, which can move the gradients at and beside Sb. In our tests it moved some heavy elements' by next to nothing, and Bi's in Bi₂Se₃ by over half.", "The remaining notes are on the crystal's structure and ground state.", "The gap in r²SCAN+rVV10 is typically 20 to 30% too narrow, by our tests."], "values": {"sites": {"Sb": {"isomer_shift_mm_per_s": -5.07, "quadrupole_coupling_mm_per_s": 17.64, "Vzz_1e21_V_per_m2": -40.2, "asymmetry": 0, "Vzz_axis": "along c"}}}, "structure": {"cell": {"a": 7.061, "c": 9.54}, "sites": [["Ge", "6h", 0.0815, 0.29, 0.25], ["Sb", "4f", "1/3", "2/3", 0.5184], ["O", "6h", 0.2649, 0.1917, 0.25], ["O", "12i", 0.0976, 0.433, 0.0985]], "relaxed_in": "r²SCAN+rVV10", "starting_structure": "a measured one from the Crystallography Open Database"}, "ground_state": {"method": "r²SCAN+rVV10", "program": "dft", "energy_above_hull_meV_per_atom": 54, "magnetic_order": "none"}, "notes_on_the_results": {"notes": ["By Löwdin's projections, Sb's valence shell holds 1.71 s and 1.74 p electrons, of which the p orbital along the axis of Vzz holds 0.81 electrons, and the two across it 0.47 each on average. These counts move charge from anions to cations, so they compare only between sites with like neighbours, and to about 0.03 electron. In our tests such counts followed large changes of a gradient, but not always those of about 10%. In a few test crystals an s electron was worth about −19 mm/s of shift, and a p electron +1."]}, "run_times": {"this_property": ["r²SCAN+rVV10 single point with electric field gradients (28 atoms, 108 k-points): 8 s on 16 vCPUs (AMD EPYC).", "r²SCAN+rVV10 single point (28 atoms, 108 k-points): 13 s on 16 vCPUs (AMD EPYC).", "Together these used 5.6 vCPU-minutes."]}}